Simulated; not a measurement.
{"material": "Fm-3m TiC(100) on P-3m1 Ta₂C(0001)", "family": "joints between two conductors", "design": {"substrate": "Ta2C", "film": "TiC", "fit": 1}, "method": "One abrupt interface between two stoichiometric slabs in vacuum, at 0 K, with the film strained to the substrate. Indices are on the axes of each space group's standard setting. Each crystal was relaxed beforehand in r²SCAN+rVV10 in VASP. The learned potential PET-MAD ranked its faces and endings, and with D3 chose the arrangement, and but for magnetic metals and some other magnets set the film's thinning and inner displacements and each slab's far face, which DFT holds as they are. r²SCAN+rVV10 in our DFT code (PAW, 480 eV, dipole correction) relaxed up to 6 Å on each side of the interface, and the same atoms of each slab alone, for up to three pairs of endings. The values are those of the pair with the highest work of separation less the cost of its two cuts, which is the potential's less what the bare slabs gain in DFT.", "check_against_measurements": {"summary": "The works were compared with published values for 30 pairs. The 6 pairs of solid elements, whose values rest on estimated surface energies, were 0.27 J/m² off (root mean square), but the 24 of a metal on a carbide, nitride or boride, mostly measured as liquid drops and then raised by 28% (the median by which the solid metals' calculated surface energies exceed their liquids' measured surface tensions), were 1.3 J/m² too high on average, and their differences hardly beat predicting none (1.15 against 1.26 J/m²). The work functions of 41 faces, nearly all of elements, were 0.31 eV off, and 0.11 eV too low on average. Works between other compounds, and the distance, are unchecked. About a fifth of the library was added after this comparison: most of its magnets, ordered alloys and semimetals, every crystal of over 24 atoms, and those with Pr, Nd or a noble gas.", "properties": {"work of separation": {"bar": "missed, with an error in a change of 1.18 J/m², against a bar of 0.45 and 1.44 for predicting no change", "least_change_taken_as_resolved": "1.45 J/m²"}, "contact potential": {"bar": "missed, with an error in a change of 0.41 eV, against a bar of 0.30 and 0.82 for predicting no change", "least_change_taken_as_resolved": "0.45 eV"}}}, "warnings": ["Nothing tests how far the two crystals would react in time, or whether this interface could be grown. Other faces, endings or oxygen contents can give very different values."], "substrate": {"formula": "Ta2C", "space_group": "P-3m1", "lattice_lengths_A": [3.103, 3.103, 4.935], "face": "(0001)", "cells_in_the_ending": 1, "outer_planes_before_relaxing": "Ta, C at 1.3 Å, Ta at 2.5 Å", "on_the_relaxed_bare_face": "each element's outermost atom lies at a depth of 0.0 Å for Ta and 1.2 Å for C", "bare_work_function_eV": 5.05}, "film": {"formula": "TiC", "space_group": "Fm-3m", "lattice_lengths_A": [4.326, 4.326, 4.326], "face": "(100)", "cells_in_the_ending": 1, "outer_planes_before_relaxing": "TiC, TiC at 2.2 Å", "on_the_relaxed_bare_face": "each element's outermost atom lies at a depth of 0.0 Å for C and 0.1 Å for Ti", "note": "The lattice lengths are the unstrained crystal's, and the bare levels the strained film's.", "bare_work_function_eV": 4.63}, "fit": "7 cells of TiC(100) on 8 of Ta₂C(0001), with [011] along [11-20], in 66.7 Å² and 156 atoms; the film is strained by +1.4% and +0.4% in the plane and −0.2% along its normal", "values": {"work_of_separation_J_per_m2": 4.47, "shortest_distance_across_A": 2.21, "contact_potential_eV": -0.42}, "standard_errors": {}, "definitions": {"work_of_separation_J_per_m2": "The energy to part the interface into two relaxed slabs, with the film still strained.", "shortest_distance_across_A": "The shortest distance between an atom of the substrate and one of the film.", "contact_potential_eV": "The film's work function less the substrate's, on the bare faces that join."}, "search": ["the learned potential PET-MAD, with D3's dispersion, relaxed 32 placings, and has a work of separation of 5.02 J/m² for this one", "Ta₂C ends, before relaxing and in one cell of its face, in Ta, C at 1.3 Å, Ta at 2.5 Å", "TiC ends, before relaxing and in one cell of its face, in TiC, TiC at 2.2 Å"], "other_endings": [], "bonding": "shortest distance across 2.21 Å (C–Ta, the film's atom first); contacts within 1.17 times their covalent radii and 0.7 Å of both atoms' shortest: C–Ta 19.5 per nm² at 2.21–2.46 Å, Ti–Ta 12.0 per nm² at 2.60–2.98 Å", "structure": {"cell_A": [[3.103, 0.0, 0.0], [0.0, 21.496, 0.0], [0.0, 0.0, 38.4]], "symbols": "Ta C Ta Ta C Ta Ta C Ta Ta C Ta Ta C Ta Ta C Ta Ta C Ta Ta C Ta Ta C Ta Ta C Ta Ta C Ta Ta C Ta Ta C Ta Ta C Ta Ta C Ta Ta C Ta Ta C Ta Ta C Ta Ta C Ta Ta C Ta Ta C Ta Ta C Ta Ta C Ta Ta C Ta Ti C Ti C Ti C Ti C Ti C Ti C Ti C Ti C Ti C Ti C Ti C Ti C Ti C Ti C Ti C Ti C Ti C Ti C Ti C Ti C Ti C Ti C Ti C Ti C Ti C Ti C Ti C Ti C Ti C Ti C Ti C Ti C Ti C Ti C Ti C Ti C Ti C Ti C Ti C Ti C Ti C Ti C", "substrate_atoms": 72, "positions_from_the_learned_potential_A": [[1.55, 0.9, 6.53], [0.0, 0.0, 7.79], [0.01, 1.8, 9.04], [1.55, 0.9, 11.45], [0.0, 0.0, 12.71], [0.0, 1.79, 13.96], [1.55, 0.92, 16.43], [0.0, 0.03, 17.68], [0.0, 1.91, 18.9], [0.0, 3.59, 6.53], [1.56, 2.69, 7.79], [1.56, 4.48, 9.04], [0.0, 3.58, 11.45], [1.55, 2.69, 12.71], [1.55, 4.48, 13.96], [3.1, 3.62, 16.42], [1.55, 2.78, 17.68], [1.55, 4.66, 18.97], [1.55, 6.27, 6.53], [0.0, 5.38, 7.79], [0.01, 7.17, 9.04], [1.55, 6.27, 11.45], [0.0, 5.37, 12.71], [0.0, 7.17, 13.96], [1.55, 6.26, 16.36], [0.0, 5.46, 17.67], [0.0, 7.41, 18.79], [0.0, 8.96, 6.53], [1.56, 8.07, 7.79], [1.56, 9.86, 9.04], [3.1, 8.96, 11.45], [1.55, 8.06, 12.71], [1.55, 9.85, 13.96], [3.1, 8.95, 16.27], [1.55, 8.08, 17.46], [1.55, 9.86, 18.73], [1.55, 11.65, 6.53], [0.0, 10.75, 7.79], [0.01, 12.54, 9.04], [1.55, 11.64, 11.45], [0.0, 10.75, 12.71], [0.0, 12.54, 13.96], [1.55, 11.67, 16.28], [0.0, 10.71, 17.45], [3.1, 12.28, 18.81], [0.0, 14.33, 6.53], [1.56, 13.44, 7.79], [1.56, 15.23, 9.04], [0.0, 14.33, 11.45], [1.55, 13.43, 12.71], [1.55, 15.23, 13.96], [3.1, 14.31, 16.41], [1.55, 13.37, 17.64], [1.55, 15.08, 18.96], [1.55, 17.02, 6.53], [0.0, 16.13, 7.79], [0.01, 17.92, 9.04], [1.55, 17.02, 11.45], [0.0, 16.12, 12.71], [0.0, 17.91, 13.96], [1.55, 16.98, 16.42], [0.0, 16.04, 17.67], [0.0, 17.79, 18.9], [0.0, 19.71, 6.53], [1.56, 18.81, 7.79], [1.56, 20.6, 9.04], [3.1, 19.7, 11.45], [1.55, 18.81, 12.71], [1.55, 20.6, 13.96], [3.1, 19.69, 16.43], [1.55, 18.8, 17.69], [1.55, 20.61, 18.93], [1.55, 17.52, 31.78], [0.0, 19.06, 31.87], [0.0, 19.06, 29.7], [1.55, 17.52, 29.71], [1.55, 17.53, 27.56], [0.0, 19.06, 27.57], [0.0, 19.07, 25.44], [1.56, 17.53, 25.41], [1.55, 17.56, 23.34], [0.0, 19.06, 23.28], [0.0, 19.13, 21.25], [1.55, 17.53, 20.68], [1.55, 14.45, 31.78], [0.0, 15.99, 31.87], [0.0, 15.99, 29.7], [1.55, 14.45, 29.71], [1.55, 14.46, 27.56], [0.0, 15.99, 27.57], [0.0, 15.99, 25.44], [1.55, 14.45, 25.41], [1.55, 14.51, 23.3], [0.0, 16.04, 23.3], [0.0, 16.06, 21.28], [1.56, 14.58, 21.12], [1.55, 11.38, 31.78], [0.0, 12.92, 31.87], [0.0, 12.92, 29.7], [1.55, 11.38, 29.71], [1.55, 11.38, 27.56], [0.0, 12.92, 27.57], [0.0, 12.93, 25.41], [1.56, 11.38, 25.35], [1.56, 11.39, 23.25], [0.0, 12.93, 23.24], [0.01, 13.11, 21.25], [1.55, 11.47, 20.48], [1.55, 8.31, 31.78], [0.0, 9.85, 31.87], [0.0, 9.85, 29.7], [1.55, 8.31, 29.71], [1.55, 8.31, 27.56], [0.0, 9.85, 27.57], [0.0, 9.85, 25.38], [1.56, 8.32, 25.35], [1.55, 8.32, 23.24], [0.0, 9.85, 23.12], [0.0, 9.85, 21.04], [1.55, 8.26, 20.52], [1.55, 5.24, 31.78], [0.0, 6.78, 31.87], [0.0, 6.78, 29.7], [1.55, 5.24, 29.71], [1.55, 5.24, 27.56], [0.0, 6.77, 27.57], [0.0, 6.78, 25.41], [1.56, 5.24, 25.41], [1.55, 5.19, 23.29], [0.0, 6.77, 23.24], [0.0, 6.59, 21.24], [1.55, 5.13, 21.12], [1.55, 2.17, 31.78], [0.0, 3.7, 31.87], [0.0, 3.71, 29.7], [1.55, 2.17, 29.71], [1.55, 2.17, 27.56], [0.0, 3.7, 27.57], [0.0, 3.7, 25.43], [1.55, 2.16, 25.41], [1.55, 2.14, 23.31], [0.0, 3.66, 23.29], [0.0, 3.64, 21.27], [1.55, 2.14, 20.79], [1.55, 20.59, 31.78], [0.0, 0.63, 31.87], [0.0, 0.64, 29.7], [1.55, 20.59, 29.71], [1.55, 20.6, 27.56], [0.0, 0.63, 27.57], [0.0, 0.63, 25.44], [1.56, 20.59, 25.42], [1.56, 20.59, 23.31], [0.0, 0.63, 23.29], [0.0, 0.58, 21.27], [1.55, 20.59, 21.11]], "relaxed_positions_A": [[1.55, 0.9, 6.53], [0.0, 0.0, 7.79], [0.01, 1.8, 9.04], [1.55, 0.9, 11.45], [0.0, 0.0, 12.71], [0.0, 1.79, 13.96], [1.55, 0.9, 16.46], [0.0, 0.02, 17.7], [0.0, 1.9, 18.94], [0.0, 3.59, 6.53], [1.56, 2.69, 7.79], [1.56, 4.48, 9.04], [0.0, 3.58, 11.45], [1.55, 2.69, 12.71], [1.55, 4.48, 13.96], [3.1, 3.61, 16.46], [1.55, 2.78, 17.7], [1.55, 4.65, 19.0], [1.55, 6.27, 6.53], [0.0, 5.38, 7.79], [0.01, 7.17, 9.04], [1.55, 6.27, 11.45], [0.0, 5.37, 12.71], [0.0, 7.17, 13.96], [1.55, 6.25, 16.38], [0.0, 5.45, 17.67], [0.0, 7.39, 18.82], [0.0, 8.96, 6.53], [1.56, 8.07, 7.79], [1.56, 9.86, 9.04], [3.1, 8.96, 11.45], [1.55, 8.06, 12.71], [1.55, 9.85, 13.96], [3.1, 8.94, 16.3], [1.55, 8.08, 17.48], [1.55, 9.85, 18.76], [1.55, 11.65, 6.53], [0.0, 10.75, 7.79], [0.01, 12.54, 9.04], [1.55, 11.64, 11.45], [0.0, 10.75, 12.71], [0.0, 12.54, 13.96], [1.55, 11.64, 16.32], [0.0, 10.7, 17.47], [3.1, 12.29, 18.83], [0.0, 14.33, 6.53], [1.56, 13.44, 7.79], [1.56, 15.23, 9.04], [0.0, 14.33, 11.45], [1.55, 13.43, 12.71], [1.55, 15.23, 13.96], [3.1, 14.29, 16.43], [1.55, 13.36, 17.65], [1.55, 15.07, 19.0], [1.55, 17.02, 6.53], [0.0, 16.13, 7.79], [0.01, 17.92, 9.04], [1.55, 17.02, 11.45], [0.0, 16.12, 12.71], [0.0, 17.91, 13.96], [1.55, 16.96, 16.45], [0.0, 16.03, 17.68], [0.0, 17.8, 18.93], [0.0, 19.71, 6.53], [1.56, 18.81, 7.79], [1.56, 20.6, 9.04], [3.1, 19.7, 11.45], [1.55, 18.81, 12.71], [1.55, 20.6, 13.96], [3.1, 19.68, 16.46], [1.55, 18.8, 17.71], [1.55, 20.6, 18.99], [1.55, 17.52, 31.87], [0.0, 19.06, 31.97], [0.0, 19.06, 29.79], [1.55, 17.52, 29.81], [1.55, 17.52, 27.66], [0.0, 19.06, 27.66], [0.0, 19.07, 25.55], [1.55, 17.53, 25.51], [1.55, 17.56, 23.48], [0.0, 19.06, 23.37], [0.0, 19.14, 21.32], [1.55, 17.52, 20.66], [1.55, 14.45, 31.87], [0.0, 15.99, 31.97], [0.0, 15.99, 29.79], [1.55, 14.45, 29.81], [1.55, 14.45, 27.66], [0.0, 15.99, 27.66], [0.0, 15.98, 25.54], [1.55, 14.46, 25.51], [1.55, 14.5, 23.4], [0.0, 16.05, 23.38], [0.0, 16.08, 21.36], [1.55, 14.6, 21.2], [1.55, 11.38, 31.87], [0.0, 12.92, 31.97], [0.0, 12.92, 29.79], [1.55, 11.38, 29.81], [1.55, 11.38, 27.66], [0.0, 12.91, 27.66], [0.0, 12.92, 25.51], [1.55, 11.37, 25.44], [1.55, 11.4, 23.37], [0.0, 12.93, 23.32], [0.0, 13.17, 21.28], [1.55, 11.47, 20.44], [1.55, 8.31, 31.87], [0.0, 9.84, 31.97], [0.0, 9.85, 29.79], [1.55, 8.31, 29.81], [1.55, 8.31, 27.66], [0.0, 9.84, 27.66], [0.0, 9.84, 25.49], [1.55, 8.32, 25.44], [1.55, 8.3, 23.34], [0.0, 9.85, 23.19], [0.0, 9.84, 21.09], [1.55, 8.23, 20.54], [1.55, 5.24, 31.87], [0.0, 6.77, 31.97], [0.0, 6.78, 29.79], [1.55, 5.24, 29.81], [1.55, 5.24, 27.66], [0.0, 6.77, 27.66], [0.0, 6.77, 25.5], [1.55, 5.24, 25.5], [1.55, 5.18, 23.39], [0.0, 6.76, 23.31], [0.0, 6.54, 21.29], [1.55, 5.08, 21.2], [1.55, 2.17, 31.87], [0.0, 3.7, 31.97], [0.0, 3.71, 29.79], [1.55, 2.17, 29.81], [1.55, 2.17, 27.66], [0.0, 3.7, 27.66], [0.0, 3.7, 25.53], [1.55, 2.16, 25.51], [1.55, 2.13, 23.45], [0.0, 3.65, 23.38], [0.0, 3.6, 21.34], [1.55, 2.09, 20.81], [1.55, 20.59, 31.87], [0.0, 0.63, 31.97], [0.0, 0.63, 29.79], [1.55, 20.59, 29.81], [1.55, 20.59, 27.66], [0.0, 0.63, 27.66], [0.0, 0.62, 25.55], [1.55, 20.59, 25.52], [1.55, 20.58, 23.42], [0.0, 0.62, 23.37], [0.0, 0.56, 21.34], [1.55, 20.57, 21.2]], "largest_force_eV_per_A": 0.052}, "run_times": ["structure search with the learned potential PET-MAD and D3 (156 atoms): 177 s on 16 vCPUs (AMD EPYC).", "r²SCAN+rVV10 relaxation of a slab in our DFT code, 3 runs (72 to 156 atoms): 136 to 980 s each on 16 vCPUs (Intel Xeon).", "r²SCAN+rVV10 single point of a slab in our DFT code, 3 runs (72 to 156 atoms): 120 to 492 s each on 16 vCPUs (Intel Xeon)."]}